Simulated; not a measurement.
{"material": "amorphous Ge₄₁Sb₂₅Se₃₄", "family": "selector and phase-change alloys", "design": {"base": "Ge", "second": "Se", "second_percent": 34, "third": "Sb", "third_percent": 25, "fourth": null, "fourth_percent": 0}, "nominal_atomic_percent": {"Ge": 41.0, "Sb": 25.0, "Se": 34.0}, "method": "One cell of this glass, which learned potentials quenched from the melt and DFT then relaxed. One cell's values scatter about the glass's. The melts were cooled under a load, which was chosen to bring six trial glasses near their measured densities. So fast a quench leaves more disorder than a real glass has, and the composition may really crystallise or unmix. VASP then calculated the cells in r²SCAN+rVV10 at one k-point, without spin. A cell counts as relaxed if no force is over 0.15 eV/Å. A learned potential proposes how the ions follow a strain or a field, and directions in which it slides are pinned. That can leave one cell's modulus a fifth too high. The moduli are Voigt's averages, an upper bound. Neighbours are counted within 0.4 Å of the sum of their covalent radii but not across four-membered rings, and their means are over the atoms. The mean bond length averages each kind of bond's median. The formation energy is from the elements' crystals and molecules, whose runs had their own cutoff and k-meshes, with no correction. The electrons' responses are plain r²SCAN's. The spectrum is of independent electrons on a finer mesh, with the empty bands raised by HSE06's shift. Tauc's line is fitted where α is 100,000 to 400,000 per cm. The index is at 1550 nm, from that spectrum alone. The index leaves out the defects' absorption, below the Tauc gap or under 0.25 eV in r²SCAN. A nearly gapless cell's index can be a fifth from the others'.", "check_against_measurements": {"summary": "Against measurements on chalcogenide films and glasses, this method's mean error, and its root-mean-square error in a change, were: density 3% low and 4% (32 cases, and 1 with no value); Young's modulus 14% low and 20% (32 cases); index 7% high and 11% (18 cases); dielectric constant κ 4% high and 24% (8 cases, and 2 with no value); Tauc gap 22% low and 29% (27 cases). Over amorphous materials of all sorts, they were 1% high and 2% for 50 bond lengths, and 1% high and 13% for 53 coordination numbers. Between like materials the Tauc gap did no better than predicting no change. There were too few cases to judge dielectric constant κ. No formation energy or thermal conductivity was compared.", "properties": {"density": {"bar": "met", "least_change_taken_as_resolved": "10%"}, "Young's modulus": {"bar": "missed, with an error in a change of 20%, against a bar of 13% and 44% for predicting no change", "least_change_taken_as_resolved": "22%"}, "refractive index": {"bar": "missed, with an error in a change of 11%, against a bar of 3.5% and 22% for predicting no change", "least_change_taken_as_resolved": "13%"}, "mean bond length": {"bar": "missed, with an error in a change of 2.7% among films, against a bar of 2% and 22% for predicting no change", "least_change_taken_as_resolved": "4%"}, "mean coordination number": {"bar": "missed, with an error in a change of 13% (15% among films), against a bar of 10% and 69% for predicting no change", "least_change_taken_as_resolved": "17%"}}, "failed": {"Tauc gap, between like materials": "an error in a change of 29%, against a bar of 9% and 24% for predicting no change"}}, "atoms_in_the_cell": {"Ge": 40, "Sb": 24, "Se": 33}, "density_g_per_cm3": 5.277, "youngs_modulus_gpa": 35.723, "mean_coordination": 3.155, "mean_bond_length_angstrom": 2.58, "formation_energy_ev_per_atom": -0.023, "refractive_index": 4.761, "bulk_modulus_gpa": 25.709, "shear_modulus_gpa": 14.082, "hse06_gap_between_levels_at_gamma_ev": 0.576, "failures": ["It gave no response to a field. Its gap in r²SCAN is under 0.25 eV, which is too narrow for a finite field."], "structure_from_the_learned_potential": {"cubic_cell_side_angstrom": 13.832, "positions_angstrom": {"Ge": [[13.019, 1.237, 1.277], [2.187, 11.006, 6.267], [13.692, 9.36, 10.752], [0.188, 2.491, 13.259], [4.679, 0.416, 8.357], [13.757, 5.432, 10.598], [10.894, 13.763, 9.108], [4.33, 11.334, 3.289], [6.07, 6.254, 8.177], [13.447, 11.632, 1.685], [12.912, 13.338, 5.678], [1.814, 6.367, 13.794], [8.125, 6.894, 11.825], [3.306, 7.504, 4.047], [13.794, 4.753, 0.354], [6.24, 13.809, 4.858], [3.236, 2.961, 11.198], [7.746, 12.566, 1.281], [9.984, 2.709, 11.21], [12.229, 4.974, 2.299], [11.319, 12.106, 7.318], [12.455, 2.241, 11.305], [3.977, 10.134, 9.171], [9.812, 13.554, 2.205], [5.523, 6.444, 12.12], [10.774, 7.623, 13.029], [0.718, 8.427, 13.005], [11.738, 10.891, 13.466], [6.724, 11.77, 3.381], [9.904, 1.752, 3.707], [13.328, 8.885, 6.345], [7.978, 4.258, 5.552], [4.281, 6.209, 0.515], [1.413, 10.258, 0.655], [13.398, 6.336, 4.059], [3.06, 5.73, 5.824], [2.948, 13.302, 6.665], [6.098, 11.925, 11.593], [9.403, 1.059, 6.127], [3.843, 9.703, 5.088]], "Sb": [[8.952, 4.894, 10.012], [2.083, 0.821, 12.262], [8.136, 11.238, 10.048], [5.702, 9.694, 7.107], [3.762, 8.468, 11.32], [0.532, 4.906, 6.11], [9.065, 12.236, 5.919], [1.831, 2.733, 4.569], [4.606, 3.724, 1.37], [5.563, 3.677, 12.235], [6.362, 3.782, 9.217], [4.058, 0.595, 0.577], [8.076, 3.55, 2.951], [9.334, 8.176, 7.109], [6.818, 12.286, 7.756], [7.543, 8.305, 9.426], [10.854, 5.859, 7.961], [8.1, 4.988, 0.109], [3.718, 11.48, 0.688], [6.987, 2.119, 6.827], [6.67, 0.215, 13.098], [3.852, 12.526, 10.366], [9.755, 9.541, 2.521], [5.601, 9.799, 13.113]], "Se": [[8.951, 0.664, 10.378], [11.563, 9.776, 7.952], [1.692, 10.149, 8.391], [4.94, 7.675, 2.314], [2.185, 5.267, 11.474], [4.181, 3.683, 5.309], [0.135, 11.047, 5.03], [12.761, 13.83, 10.578], [1.987, 3.628, 2.057], [0.9, 0.607, 7.011], [11.246, 9.331, 11.313], [0.721, 13.69, 2.431], [6.636, 1.316, 2.861], [10.339, 4.552, 5.772], [11.722, 7.908, 4.733], [0.281, 11.777, 12.902], [13.437, 3.423, 9.436], [11.239, 1.707, 7.499], [12.551, 8.502, 0.745], [10.022, 5.836, 1.996], [3.736, 6.745, 7.887], [9.4, 2.813, 13.536], [3.743, 13.605, 4.285], [12.086, 5.476, 12.354], [10.9, 11.771, 3.447], [1.24, 7.634, 2.834], [3.479, 2.763, 8.859], [8.748, 10.547, 0.327], [6.976, 6.411, 5.898], [12.239, 2.636, 3.218], [11.193, 0.054, 0.286], [13.817, 7.312, 9.266], [7.573, 9.613, 3.95]]}}, "structure_relaxed_by_dft": {"cubic_cell_side_angstrom": 13.845, "positions_angstrom": {"Ge": [[13.153, 1.199, 1.278], [2.198, 11.014, 6.265], [13.594, 9.335, 10.827], [0.251, 2.445, 13.235], [4.578, 0.622, 8.415], [13.638, 5.423, 10.614], [10.893, 13.74, 9.04], [4.462, 11.42, 3.381], [6.162, 6.308, 8.193], [13.578, 11.563, 1.756], [12.949, 13.283, 5.601], [1.751, 6.295, 13.689], [7.891, 7.128, 12.197], [3.382, 7.538, 4.025], [13.769, 4.705, 0.335], [6.201, 0.209, 4.798], [3.176, 2.976, 11.12], [7.736, 12.805, 1.303], [9.963, 2.602, 11.246], [12.33, 4.923, 2.372], [11.314, 12.062, 7.262], [12.431, 2.14, 11.362], [3.879, 10.192, 9.216], [9.883, 13.622, 2.176], [5.333, 6.471, 11.977], [10.744, 7.565, 13.266], [0.729, 8.444, 13.055], [11.791, 10.812, 13.558], [6.853, 11.939, 3.468], [9.975, 1.794, 3.653], [13.372, 8.8, 6.338], [7.917, 4.182, 5.522], [4.173, 6.052, 0.379], [1.56, 10.246, 0.678], [13.497, 6.326, 4.093], [3.194, 5.808, 5.852], [2.93, 13.31, 6.73], [6.12, 12.002, 11.609], [9.415, 0.938, 6.0], [3.935, 9.731, 5.128]], "Sb": [[9.158, 5.033, 10.237], [2.176, 0.733, 12.259], [8.178, 11.325, 10.026], [5.714, 9.737, 7.218], [3.632, 8.675, 11.423], [0.667, 5.024, 6.197], [9.045, 12.091, 5.858], [1.862, 2.781, 4.689], [4.522, 3.651, 1.474], [5.692, 3.546, 11.879], [6.776, 3.871, 9.183], [4.086, 0.703, 0.587], [8.251, 3.709, 2.858], [9.398, 8.25, 7.154], [6.851, 12.341, 7.751], [7.621, 8.273, 9.504], [10.864, 5.818, 7.914], [7.651, 4.787, 13.73], [3.897, 11.431, 0.749], [7.002, 1.901, 6.835], [6.613, 0.377, 13.033], [3.854, 12.606, 10.379], [9.667, 9.588, 2.444], [5.722, 9.765, 13.073]], "Se": [[8.91, 0.557, 10.299], [11.577, 9.736, 7.986], [1.605, 10.218, 8.401], [4.883, 7.566, 2.128], [2.079, 5.342, 11.375], [4.25, 3.744, 5.285], [0.12, 10.999, 5.035], [12.765, 13.773, 10.499], [1.969, 3.649, 2.179], [0.824, 0.526, 7.04], [11.172, 9.259, 11.457], [0.826, 13.664, 2.458], [6.708, 1.388, 2.79], [10.279, 4.579, 5.741], [11.774, 7.887, 4.715], [0.298, 11.793, 12.999], [13.294, 3.403, 9.466], [11.149, 1.716, 7.477], [12.617, 8.485, 0.833], [10.159, 5.731, 2.103], [3.793, 6.74, 7.991], [9.353, 2.8, 13.558], [3.749, 13.68, 4.315], [12.052, 5.414, 12.45], [10.892, 11.763, 3.393], [1.266, 7.736, 2.94], [3.296, 2.783, 8.756], [8.702, 10.736, 0.32], [6.91, 6.364, 5.885], [12.344, 2.581, 3.253], [11.298, 0.066, 0.281], [13.655, 7.301, 9.277], [7.434, 9.631, 3.786]]}}, "run_times": ["melt and quench on a learned NEP in LAMMPS, and an anneal on PET-MAD-S 1.6, 6 runs (97 to 103 atoms): 1,240 to 1,433 s each on 4 vCPUs (AMD EPYC).", "r²SCAN+rVV10 relaxation in VASP, 6 runs (97 to 103 atoms): 465 to 1,070 s each on 16 vCPUs (AMD EPYC, Intel Xeon).", "r²SCAN response to a field in VASP, 3 runs (97 to 103 atoms): 1,191 to 3,848 s each on 16 vCPUs (Intel Xeon).", "r²SCAN+rVV10 force constants in VASP, 3 runs (97 to 103 atoms): 373 to 475 s each on 16 vCPUs (AMD EPYC, Intel Xeon).", "r²SCAN+rVV10 elastic constants in VASP, 6 runs (97 to 103 atoms): 737 to 1,288 s each on 16 vCPUs (AMD EPYC, Intel Xeon).", "HSE06 levels in VASP, 4 runs (97 to 103 atoms): 100 to 215 s each on 16 vCPUs (AMD EPYC, Intel Xeon).", "r²SCAN optical spectrum in VASP, 4 runs (97 to 103 atoms): 411 to 684 s each on 16 vCPUs (AMD EPYC).", "r²SCAN response to a field in VASP, with no result: 63 s on 16 vCPUs (AMD EPYC)."]}